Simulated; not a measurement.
{"formula": "MnAlSi", "space_group": "I4mm", "property": "refractive index and optical absorption", "method": {"name": "r²SCAN by independent particles, moved to HSE06's gap, without excitons, local fields, phonons or spin–orbit coupling", "program": "dft", "known_error": "In our test on pyrite, in which so large a shift was set by d levels, this method put the edge of absorption over 1 eV too high."}, "notes": ["The onsets share the error of HSE06's gap. In our tests on eight compounds of Cr, Fe, Co or Ni without moments, HSE06's gap was always wider than the measured one, by 0.5 to 2.3 eV, about as much as it lay above plain r²SCAN's.", "Coordinates of k are in the reciprocal axes of the conventional cell.", "The remaining notes are on the crystal's structure and ground state.", "In an intermetallic compound, boride, carbide or silicide of a transition metal, the gap in r²SCAN can be too wide as well as too narrow."], "caution": "Some of these results are doubtful; see the notes after them.", "values": {"refractive_index_at_long_wavelengths": 3.85, "electronic_permittivity": 14.8, "refractive_index_at_589_nm": 4.3, "refractive_index_at_589_nm_by_polarisation": {"across c": 4.27, "along c": 4.35}, "birefringence_at_long_wavelengths": 0.05, "birefringence_at_589_nm": 0.079, "abbe_number": null, "onset_of_direct_absorption_at_1_per_μm_eV": 2.4, "onset_above_band_gap_eV": 0.35, "onset_of_direct_absorption_at_10_per_μm_eV": 2.94, "direct_absorption_at_589_nm_per_μm": 0, "efficiency_of_an_ideal_solar_cell_0.5_μm_thick_by_direct_absorption_percent": 11.9}, "structure": {"cell": {"a": 2.998, "c": 7.924}, "sites": [["Mn", "2a", 0, 0, 0], ["Al", "2a", 0, 0, 0.3272], ["Si", "2a", 0, 0, 0.6419]], "relaxed_in": "r²SCAN", "starting_structure": "a calculated one from the Alexandria database"}, "ground_state": {"method": "r²SCAN", "program": "dft", "energy_above_hull_meV_per_atom": 29, "magnetic_order": "none"}, "notes_on_the_results": {"notes": ["The shift to HSE06's gap, of 1.20 eV, is probably set by d or f levels. It would then be false for the other transitions, and this spectrum far from the real one.", "Every transition is moved up by 1.20 eV, which makes the least direct gap 2.32 eV, as in HSE06. The band gap in HSE06 is 2.04 eV, and without phonons nothing is absorbed between the two.", "The transition across r²SCAN's least direct gap, at a point near k = (0.26, 0, 1), is weak: its Kane energy 2|p|²/m is 0.03 eV, as a mean over polarisations (0.05 across c and 0.00 along c). The first transition at that point whose mean Kane energy is 1 eV or more lies 0.77 eV higher.", "The polarisations' onsets lie close together: their spread, from where one reaches 1 per μm to where all do, is 0.07 eV.", "Up to 9 eV, the mean ε₂, smoothed, has peaks of 24 at 4.0 eV and 28 at 5.7 eV.", "The mean index rises by 0.4758 from 656 to 486 nm, for an Abbe number of 6.9, which doesn't count, since the crystal absorbs at or near those wavelengths.", "Sunlight (AM1.5G) offers 13.7 mA/cm² above the band gap of 2.04 eV, of which a film 500 nm thick on a mirror, with no reflection at its front, absorbs 7.5. With only the radiative loss of a perfect absorber with that gap, a film's efficiency would be 11.9%. That is as uncertain as the absorption near the edge.", "The shift exceeds the gap that it corrects, so the strength of the absorption near the edge is uncertain.", "The remaining notes are on the crystal's structure and ground state.", "The crystal lies 29 meV per atom above another structure of this formula, one from our own calculations in space group P4/nmm."]}, "run_times": {"this_property": ["HSE06 single point with band energies (3 atoms, 512 k-points, bands at 5 k-points): 34 s on 16 vCPUs (AMD EPYC).", "r²SCAN single point with independent-particle optics, 2 runs (3 atoms, 864 k-points): 3 s (1 k-point for the optics, 10 empty bands) and 19 s (14 empty bands) on 4 vCPUs (AMD EPYC).", "Together these used 11 vCPU-minutes."]}}